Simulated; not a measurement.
{"formula": "Cr2(SO4)3", "space_group": "R-3", "property": "relaxed structure and ground state", "method": {"name": "r²SCAN+rVV10", "program": "dft", "in_general": "The crystal is relaxed with density functional theory in a plane-wave PAW code, using r²SCAN+rVV10, with spin. That is r²SCAN, a meta-GGA functional, with the nonlocal rVV10 term for dispersion forces. DFT starts from a learned potential's guess (PET-MAD or PET-OMat) where that lies near the starting structure, and from the starting structure too where the guess goes far. A few collinear magnetic orders are tried wherever a moment survives, and the relaxation keeps the starting symmetry unless such an order lowers it. All this is at 0 K, for perfectly ordered crystals, without zero-point energy, spin–orbit coupling or a Hubbard U."}, "values": {"volume_Å3_per_atom": 12.18, "density_g_per_cm3": 3.14, "formation_energy_eV_per_atom": -1.769, "cohesive_energy_eV_per_atom": 4.76, "band_gap_eV": 2.96, "least_direct_gap_eV": 3.0, "magnetic_order": "antiferromagnetic", "net_spin_moment_μB_per_formula_unit": 0.0, "largest_atomic_spin_moment_μB": 2.4}, "structure": {"cell": {"a": 8.077, "c": 21.991}, "sites": [["Cr", "6c", 0, 0, 0.1434], ["Cr", "6c", 0, 0, 0.3484], ["S", "18f", 0.0023, 0.291, 0.7492], ["O", "18f", 0.0068, 0.8006, 0.1922], ["O", "18f", 0.0421, 0.2093, 0.0884], ["O", "18f", 0.0894, 0.2282, 0.7018], ["O", "18f", 0.0909, 0.2305, 0.3998]], "relaxed_in": "r²SCAN+rVV10", "starting_structure": "a measured one from the Crystallography Open Database", "before_relaxation": {"space_group": "R-3", "cell": {"a": 8.124, "c": 21.944}, "sites": [["Cr", "6c", 0, 0, 0.1439], ["Cr", "6c", 0, 0, 0.3492], ["S", "18f", 0.0023, 0.2908, 0.7493], ["O", "18f", 0.0073, 0.8036, 0.1927], ["O", "18f", 0.0349, 0.2049, 0.0891], ["O", "18f", 0.0824, 0.2252, 0.7009], ["O", "18f", 0.0849, 0.2271, 0.4008]]}}, "measured": ["Measured at an unlisted temperature: a = 8.124 Å and c = 21.944 Å (Zeitschrift für Kristallographie 204, 57, 1993; COD 9011500). The relaxed volume is 0.9% smaller. In the measured cell, the relaxed fractional coordinates put every atom within 0.06 Å of its measured place."], "notes_on_the_results": {"notes": ["Relaxed Cr₂(SO₄)₃: space group R-3, 34 atoms in the primitive cell, 12.18 Å³ per atom, 3.14 g/cm³", "Neighbours: Cr1 and Cr2 have 6 O at 1.95 to 1.98 Å [CrO₆ octahedron, angles 84 to 98°]. S has 4 O (3 at 1.47 and 1 at 1.48 Å). O1, O2, O3 and O4 have 1 S at 1.47 to 1.48 Å and 1 Cr at 1.95 to 1.98 Å (S–O–Cr 134 to 152°).", "Formation energy: −1.769 eV per atom, from antiferromagnetic bcc Cr (space group Im-3m), orthorhombic S₈ (space group Fddd) and O₂ molecules.", "Cohesive energy: 4.76 eV per atom, from free atoms. The elements' own are Cr 3.75, S 3.08, O 2.85. The calculated values leave out spin–orbit coupling, which hardly changes the cohesive energy of this crystal. That estimate has only the changes in the elements' own cohesive energies.", "Magnetism: antiferromagnetic, with no net moment. Spins are opposed in all of the Cr1–Cr2 pairs at 4.51 Å and in all of the Cr2–Cr2 pairs at 4.71 Å. The spins form alternating (012) layers, 2.4 to 3.5 Å apart. The moments within atomic spheres, whose radii are about 0.4 of each atom's shortest bond and so grow with it, are Cr1 ±2.40, Cr2 ±2.40 μB.", "This is the lowest state found from 19 collinear starts. On the structure relaxed from parallel spins, rougher runs with fewer k-points give the states these energies in meV per Cr, by the share of pairs that are opposed: this order (all of Cr1–Cr2 at 4.51 Å, all of Cr2–Cr2 at 4.71 Å and all of Cr1–Cr1 at 4.77 Å), −3.3; all of Cr1–Cr2 at 4.51 Å, all of Cr2–Cr2 at 4.71 Å and none of Cr1–Cr1 at 4.77 Å, −2.3; all of Cr1–Cr2 at 4.51 Å, 2/3 of Cr2–Cr2 at 4.71 Å and 2/3 of Cr1–Cr1 at 4.77 Å, −2.2; parallel, 0. With the full k-points, and relaxed only where that promised a gain, this state lies 3.3 meV per Cr below parallel spins. Relaxing this order promised next to no gain, so its structure is the one to which the parallel start relaxed. The list leaves out further states, from −1.4 up.", "Band gap (r²SCAN+rVV10): 2.96 eV, indirect, from the zone-boundary point k = (0.5, 0, 0.5) to the zone-boundary point k = (0, 0.5, 1). The least direct gap is 3.00 eV, at a point near k = (0.02, 0.3, 0.43). Here k is in the reciprocal axes of the conventional cell."]}, "run_times": {"this_calculation": ["The learned potential PET-OMat, first guess at the structure, which DFT may not use (34 atoms): 10 s on 4 vCPUs (AMD EPYC).", "r²SCAN+rVV10 single point, 23 runs (spin-polarised): from 4 s (34 atoms, 16 k-points, light settings) to 28 s (68 atoms, 16 k-points, light settings) on 16 vCPUs, summing to 4.3 min.", "r²SCAN+rVV10 single point (34 atoms, 16 k-points, light settings): 6 s on 4 vCPUs (AMD EPYC).", "r²SCAN+rVV10 relaxation (34 atoms, 25 k-points, spin-polarised, 7 steps): 10 s on 16 vCPUs (AMD EPYC).", "r²SCAN+rVV10 single point with band energies, 3 runs (34 atoms, 100 k-points, spin-polarised): from 36 s to 41 s (both of those: bands at 45 k-points) on 16 vCPUs (AMD EPYC), summing to 1.9 min.", "Together these used 1.7 vCPU-hours."]}}